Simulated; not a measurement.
{"reaction": "Cu(hfac)2(NMe3) → Cu(hfac)2 + NMe3", "what": "Loss of NMe3 from bis(hexafluoroacetylacetonato)(trimethylamine)copper as a neutral molecule, in the gas", "ligands": {"hfac": "hexafluoroacetylacetonato", "NMe3": "trimethylamine"}, "about": "Each species is calculated as one uncharged molecule in vacuum, in its lowest form found, whatever its form in a real solid, liquid or vapour. Molecules are chosen to fill series, and some have never been made.", "series": ["Loss of L from Cu(hfac)2L as a neutral molecule, in the gas"], "method": {"program": "The DFT code, in Gaussian basis sets, with all electrons and scalar relativity (X2C).", "structures": "Shapes, conformers and spins were searched with the learned potential OrbMol-v2. The lowest few of each spin were then relaxed in PBE0-D3(BJ), which also gave the harmonic vibrations. That used x2c-TZVPPall on C and H, and the energies' basis on other atoms.", "energies": "Single points on those structures, each with a search for lower electronic states, in x2c-TZVPPall (quadruple zeta from K on) with added diffuse functions, and with no counterpoise correction. Open shells are unrestricted, and so is a singlet where that lowers it. Each species has the spin that is lowest in ωB97M-V, which is the main method. ωB97M(2) is a double hybrid. Its second-order term can fail badly for a partly filled d shell, above all in the first row.", "thermal_terms": "An ideal gas at 1 bar, of rigid rotors with PBE0-D3(BJ)'s unscaled harmonic vibrations. The entropy of modes under about 100 cm⁻¹ is damped by Grimme's formula. Only one conformer counts, so entropies and free energies of floppy molecules are rough. All the methods share these terms, and the spin–orbit shift.", "charges_and_bond_orders": "Intrinsic charges and spin populations come from the DFT code's own form of intrinsic atomic orbitals, and bond orders are Wiberg–Mayer indices in similar orbitals.", "spin_orbit_coupling": "Only degenerate radicals' first-order lowering is counted, from their PBE0 orbitals, or for a free atom from the DFT code's built-in PBE atom."}, "check_against_measurements": "On 25 measured binding enthalpies of neutral ligands (mostly CO on transition metals, and amines and ethers on group 13), ωB97M-V is off by a mean of 13 kJ/mol (12%), and misses the marks that were set beforehand. Its changes between like molecules are 52% off, and 23 of the 27 clear ones have the right sign. The other methods' mean errors are PBE0-D3(BJ) 14% (a miss), r²SCAN-D4 17% (a miss), ωB97M(2) 27% (a miss), CCSD(T) 9.9% on 18. CCSD(T)'s leaves out 2 cases with a free Cu atom or opposed spins, withheld by a rule made after this check showed that such values can be far off.", "check_of_the_search": "Of 139 random reactions that were searched again, with 2.5 times the effort and other random starts, 0 of 263 species and 2 of 32 saddles came out over 4 kJ/mol lower. The largest fall in a barrier was 41 kJ/mol (13%). The reaction enthalpies moved by a mean of 0.1 kJ/mol (0.04%). That leaves out 1 whose repeat hadn't ended.", "products_less_reactants": {"enthalpy_at_298_K_kJ_per_mol": {"ωB97M-V": 82.5, "PBE0-D3(BJ)": 71.3, "r²SCAN-D4": 74.7, "ωB97M(2)": 84.5}, "agreement": "The 4 values agree on its sign. They span 13 kJ/mol, or 16% of ωB97M-V's.", "its_parts_kJ_per_mol": {"ωB97M-V electronic energy": 91.1, "spin–orbit shift": 0.0, "PBE0-D3(BJ) zero-point energy": -7.9, "heating to 298 K": -0.8}, "PBE0-D3(BJ)_entropy_at_298_K_J_per_mol_K": 161, "ωB97M-V_Gibbs_energy_at_1_bar_kJ_per_mol": {"298 K": 34, "500 K": 0, "700 K": -33}, "D3(BJ)_dispersion's_part_of_PBE0's_value_kJ_per_mol": 31.2}, "the_broken_bond_in_PBE0-D3(BJ)": {"ligand": "NMe3", "distances_Å": {"Cu–N": 2.056}, "bond_order": 0.29, "relaxed_force_constant_N_per_m": 102, "ligand's_intrinsic_charge_e": 0.18, "ligand's_Bader_charge_e": 0.21, "electronic_energy_to_part_the_unrelaxed_fragments_kJ_per_mol": 169, "their_relaxation_afterwards_kJ_per_mol": {"the rest": -84, "the ligand": -5}}, "ceilings_on_the_rate": {"method": "A rough ceiling, as no path was searched: the equilibrium constant, times the rate at which the two products would rejoin if every collision of hard spheres 5 Å across did so, and at most kT/h. A barrier to rejoining, a change of spin or the need to line up makes the real rate lower, perhaps by powers of ten. It's the forward rate alone, in the high-pressure limit, so a small molecule at a reactor's pressure can be far slower, and a surface far faster. The rates aren't checked against measurements, and an error of 10 kJ/mol changes one 8-fold at 300 °C. The methods share their entropies, whose error can be tenfold too, and isn't in the spread.", "200 °C": {"log10_of_the_rate_per_s": {"ωB97M-V": 9.2, "PBE0-D3(BJ)": 10.4, "r²SCAN-D4": 10.1, "ωB97M(2)": 9.0}, "spread_across_methods_in_powers_of_ten": 1.5, "in_ωB97M-V": {"set_by": "the products' parting", "ΔH_kJ_per_mol": 80, "log10_of_the_prefactor_of_exp(−ΔH/RT)_per_s": 18.0}}, "300 °C": {"log10_of_the_rate_per_s": {"ωB97M-V": 10.8, "PBE0-D3(BJ)": 11.8, "r²SCAN-D4": 11.5, "ωB97M(2)": 10.6}, "spread_across_methods_in_powers_of_ten": 1.2, "in_ωB97M-V": {"set_by": "the products' parting", "ΔH_kJ_per_mol": 78, "log10_of_the_prefactor_of_exp(−ΔH/RT)_per_s": 17.9}}, "400 °C": {"log10_of_the_rate_per_s": {"ωB97M-V": 11.9, "PBE0-D3(BJ)": 12.8, "r²SCAN-D4": 12.5, "ωB97M(2)": 11.7}, "spread_across_methods_in_powers_of_ten": 1.0, "in_ωB97M-V": {"set_by": "the products' parting", "ΔH_kJ_per_mol": 76, "log10_of_the_prefactor_of_exp(−ΔH/RT)_per_s": 17.8}}}, "species": [{"species": "Cu(hfac)2(NMe3)", "name": "bis(hexafluoroacetylacetonato)(trimethylamine)copper", "formula": "C13H11CuF12NO4", "spin": "doublet", "⟨S²⟩_in_ωB97M-V": 0.752, "starts_relaxed": {"by the learned potential": 48, "by DFT, until clearly higher": 3}, "in_PBE0-D3(BJ)": {"bonds_to_the_centre": [{"ligand": "hfac", "count": 1, "binds": "by 2 of its 2 possible donor atoms", "distances_Å": {"Cu–O": [1.94, 1.963]}, "sum_of_those_bonds'_orders": 0.51, "ligand's_intrinsic_charge_e": -0.68}, {"ligand": "hfac", "count": 1, "binds": "by 2 of its 2 possible donor atoms", "distances_Å": {"Cu–O": [1.946, 2.186]}, "sum_of_those_bonds'_orders": 0.36, "ligand's_intrinsic_charge_e": -0.78}, {"ligand": "NMe3", "count": 1, "distances_Å": {"Cu–N": 2.056}, "bond_order": 0.29, "relaxed_force_constant_N_per_m": 102, "ligand's_intrinsic_charge_e": 0.18}], "angles_degrees": {"N–Cu–O": [88, 93, 176], "O–Cu–O": [87, 90, 91, 109, 161]}, "centre's_charge_e": {"intrinsic": 1.29, "Bader": 1.26}, "centre's_intrinsic_spin_population": 0.7, "dipole_moment_D": 5.27, "highest_filled_level_eV": -7.46, "orbital_gap_eV": 4.52, "zero_point_energy_kJ_per_mol": 680.1, "entropy_at_298_K_J_per_mol_K": 841, "strongest_harmonic_infrared_bands_[cm⁻¹,km/mol]": [[1190, 675], [1241, 1024], [1281, 842], [1594, 496], [1712, 618]], "atoms_Å": "Cu 0.000 0.000 0.000; F 1.576 -3.990 -1.598; C 2.451 -3.377 -0.806; F 3.667 -3.536 -1.332; F 2.436 -3.981 0.382; C 2.070 -1.895 -0.643; O 0.912 -1.725 -0.219; C 3.020 -0.919 -0.952; C 2.731 0.422 -0.767; C 3.825 1.464 -1.042; F 4.947 0.925 -1.512; F 3.393 2.359 -1.931; F 4.121 2.116 0.085; O 1.656 0.939 -0.376; H 3.992 -1.213 -1.308; F -1.377 -1.742 -4.191; C -2.414 -1.460 -3.404; F -3.013 -0.367 -3.888; F -3.282 -2.469 -3.493; C -1.931 -1.191 -1.963; O -1.081 -0.296 -1.877; C -2.514 -1.947 -0.931; C -2.208 -1.769 0.408; C -2.985 -2.594 1.446; F -3.837 -3.461 0.898; F -3.693 -1.772 2.232; F -2.147 -3.278 2.221; O -1.385 -0.987 0.945; H -3.250 -2.689 -1.190; C -0.651 2.701 -0.786; N -0.884 1.820 0.367; C -2.330 1.691 0.573; C -0.266 2.393 1.567; H -1.078 2.244 -1.677; H -1.125 3.673 -0.612; H 0.417 2.839 -0.933; H -2.773 2.682 0.721; H -2.528 1.072 1.445; H -2.782 1.227 -0.302; H 0.806 2.496 1.410; H -0.694 3.378 1.785; H -0.447 1.736 2.418"}}, {"species": "Cu(hfac)2", "name": "bis(hexafluoroacetylacetonato)copper", "formula": "C10H2CuF12O4", "spin": "doublet", "⟨S²⟩_in_ωB97M-V": 0.752, "starts_relaxed": {"by the learned potential": 32, "by DFT, until clearly higher": 3}, "in_PBE0-D3(BJ)": {"bonds_to_the_centre": [{"ligand": "hfac", "count": 2, "binds": "by 2 of its 2 possible donor atoms", "distances_Å": {"Cu–O": [1.911, 1.911]}, "sum_of_those_bonds'_orders": 0.57, "ligand's_intrinsic_charge_e": -0.65}], "angles_degrees": {"O–Cu–O": [88, 92, 180]}, "centre's_charge_e": {"intrinsic": 1.3, "Bader": 1.28}, "centre's_intrinsic_spin_population": 0.69, "dipole_moment_D": 0.0, "highest_filled_level_eV": -8.12, "orbital_gap_eV": 4.75, "zero_point_energy_kJ_per_mol": 356.3, "entropy_at_298_K_J_per_mol_K": 715, "strongest_harmonic_infrared_bands_[cm⁻¹,km/mol]": [[1210, 984], [1241, 1064], [1278, 992], [1544, 457], [1695, 914]], "atoms_Å": "Cu 0.000 0.000 0.000; F -4.083 0.691 1.952; C -4.118 0.530 0.632; F -5.036 1.362 0.139; F -4.506 -0.715 0.370; C -2.723 0.782 0.035; O -1.848 0.007 0.487; C -2.563 1.794 -0.903; C -1.314 2.043 -1.458; C -1.168 3.169 -2.495; F -0.293 4.074 -2.063; F -0.723 2.670 -3.646; F -2.323 3.790 -2.732; O -0.235 1.451 -1.221; H -3.410 2.387 -1.202; F 0.293 -4.092 2.025; C 1.162 -3.189 2.472; F 2.317 -3.809 2.710; F 0.708 -2.704 3.625; C 1.311 -2.052 1.448; O 0.232 -1.460 1.210; C 2.563 -1.794 0.903; C 2.726 -0.773 -0.025; C 4.124 -0.511 -0.609; F 5.040 -1.346 -0.119; F 4.507 0.732 -0.328; F 4.098 -0.655 -1.931; O 1.851 0.003 -0.475; H 3.410 -2.388 1.201"}}, {"species": "NMe3", "name": "trimethylamine", "formula": "C3H9N", "smiles": "CN(C)C", "spin": "singlet"}], "run_times": ["search over shapes, conformers and spins, with the learned potential OrbMol-v2, 3 runs (13 to 42 atoms): 18 to 637 s each on 4 vCPUs (AMD EPYC).", "PBE0-D3(BJ) relaxations and vibrations, in the DFT code (42 atoms): 2,249 s on 32 vCPUs (AMD EPYC).", "single points in four functionals, with PBE0's charges and bond orders, in the DFT code (42 atoms): 698 s on 32 vCPUs (AMD EPYC).", "PBE0-D3(BJ) relaxations and vibrations, in the DFT code (29 atoms): 4,206 s on 16 vCPUs (AMD EPYC).", "single points in four functionals, with PBE0's charges and bond orders, in the DFT code (29 atoms): 487 s on 16 vCPUs (AMD EPYC).", "PBE0-D3(BJ) relaxations and vibrations, in the DFT code (13 atoms): 19 s on 4 vCPUs (AMD EPYC).", "single points in four functionals, with PBE0's charges and bond orders, in the DFT code (13 atoms): 40 s on 4 vCPUs (AMD EPYC).", "PBE0-D3(BJ) single points of the two unrelaxed fragments, in the DFT code (29 atoms): 64 s on 16 vCPUs (AMD EPYC)."]}